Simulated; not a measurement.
{"formula": "Bi2Se2S", "space_group": "Pnma", "property": "point defect", "of": {"defect": "F on S's site"}, "method": {"name": "HSE06 supercell at one k-point, with the atoms held where r²SCAN+rVV10 left them after a search in PBEsol, and corrected for its size", "program": "VASP 6.6.1, with our DFT code for the band gap and the permittivities, and pydefect 0.10.1 for the correction"}, "notes": ["Charges from +1 to −1 were calculated, in a supercell of 60 atoms whose images lie 11.4 Å apart. There, at one mean-value k-point, away from Γ, VASP relaxed twelve defect structures with PBEsol, and then, with r²SCAN+rVV10, the best at each charge that the defect held. A relaxation stops, often at its first step in the second functional, once it is predicted to gain under 4 meV more in the first or 8 meV in the second, and that gain is counted. One that runs out of steps may have up to 50 meV left. The size correction (after Kumagai and Oba) uses a static permittivity of 21 to 110 by axis.", "Only the nearest neighbours are listed, so longer bonds may be left out.", "The remaining notes are on the crystal's structure and ground state.", "Without spin–orbit coupling, the gap in r²SCAN+rVV10 of a compound of Pb, Bi or Po can be far wider than the real one, as it is in PbTe and Bi₂Te₃.", "With spin–orbit coupling a gap in r²SCAN+rVV10 is usually too narrow, so it needn't be nearer the real one than the gap without."], "caution": "Some of these results are doubtful; see the notes after them.", "values": {"host_band_gap_eV": 1.54, "stable_charges": [1, -1], "further_charges_may_be_stable": true, "transition_levels": [{"charges": "+1/-1", "above_valence_band_eV": 1.5, "below_conduction_band_eV": 0.04}]}, "structure": {"cell": {"a": 11.651, "b": 4.084, "c": 11.366}, "sites": [["Bi", "4c", 0.0131, 0.25, 0.1656], ["Bi", "4c", 0.3387, 0.25, 0.9627], ["Se", "4c", 0.0526, 0.25, 0.6337], ["Se", "4c", 0.2217, 0.25, 0.2994], ["S", "4c", 0.3815, 0.25, 0.5546]], "relaxed_in": "r²SCAN+rVV10", "starting_structure": "a calculated one from the Materials Project"}, "ground_state": {"method": "r²SCAN+rVV10", "program": "our DFT code", "energy_above_hull_meV_per_atom": 9, "magnetic_order": "none"}, "notes_on_the_results": {"notes": ["VASP then ran HSE06 on three of the defect's structures and on the perfect cell, with the atoms held. Those are the states that were stable in r²SCAN or might become so, and the hybrid hasn't tested any other charge. The valence-band top is the perfect cell's highest level, moved by r²SCAN's step from its k-point to the true top, and the gap of 1.5 eV is HSE06's by our DFT code. These values leave out spin–orbit coupling, which narrows the ground state's gap by 0.47 eV.", "As the Fermi level rises through the gap, the defect's charge goes from +1 to −1. (+1/−1) lies 1.50 eV above the valence-band top and 0.04 eV below the conduction-band bottom. It takes more than one electron at once, but there the charge 0 lies 0.04 eV higher by a hydrogen-like estimate, so near that a negative U isn't shown.", "Counting from the valence-band top, the study from r²SCAN+rVV10's energies, in the same gap, has (+1/−1) at 1.41 eV.", "At a charge of +1, it has 2 Bi at 2.37 Å, where S had 3 Bi at 2.70 to 2.93 Å (of which 1 Bi is now 3.17 Å away), and lies 0.7 Å off the site. At a charge of −1, it has 3 Bi at 2.22 to 2.96 Å, where S had 3 Bi at 2.70 to 2.93 Å (of which 1 Bi is now 3.86 Å away), and lies 1.4 Å off the site.", "The level (+1/−1) lies so near the conduction-band bottom that the charge −1 may not be stable.", "The remaining notes are on the crystal's structure and ground state.", "The crystal lies 9 meV per atom above another structure of this formula, one built by analogy with a form of Bi₂Te₂S, in space group R-3m.", "The ground state's band edges weren't searched for again with spin–orbit coupling, so its gap with that may be too wide."], "on_the_method": {"known_error": "Twenty donors' levels were 0.13 eV from measured ones on average, but the eight deeper than 0.1 eV were 0.3 off and the worst 1.2."}}, "run_times": {"this_property": ["Our DFT code, r²SCAN single point, 2 runs (20 atoms): 18 s (20 k-points) and 24 s (84 k-points) on 4 vCPUs.", "Our DFT code, r²SCAN single point with band energies, 3 runs (20 atoms, 20 k-points): from 26 s (bands at 24 k-points) to 33 s (bands at 18 k-points) on 4 vCPUs (Intel Xeon), summing to 91 s.", "Our DFT code, HSE06 single point with band energies (20 atoms, 32 k-points, bands at 4 k-points): 3.4 min on 32 vCPUs (AMD EPYC).", "Our DFT code, r²SCAN single point with band energies (20 atoms, 63 k-points, bands at 4 k-points): 36 s on 4 vCPUs (AMD EPYC).", "Our DFT code, r²SCAN DFPT Γ-point phonons, permittivity and Born charges with their ground state (20 atoms, 40 k-points, further k-points of its own for the field's response): 3.8 min on 16 vCPUs (AMD EPYC).", "pydefect, finite-size charge corrections, 13 runs: 2 to 4 s each on 4 vCPUs, summing to 43 s.", "Its runs, timed or not, include those on the perfect crystal, and the semilocal search for the defect's structures."]}}